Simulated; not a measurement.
{"formula": "VNi14Al", "space_group": "P4/mmm", "property": "Bader charges", "method": {"name": "r²SCAN, with Bader's analysis of the density", "program": "our DFT code", "known_error": "In our tests on over 100 crystals, our DFT code's and VASP's mean charges of an element differed by 0.01 e in the median, and by about 0.3 e at most, in perchlorates, where our DFT code's match a calculation with all the electrons."}, "notes": ["Sites are numbered by element in the order of the structure's list, and are given only where an element's atoms differ by 0.05 e or more.", "A Bader charge is not an oxidation state: in a salt it's usually smaller, and in an alloy it also counts how the atoms share the space.", "Our own script averages the atoms' charges, and gives any maximum of the density on a bond between two like atoms of a non-metal or metalloid to those atoms.", "Electrons between the atoms, as in an electride, count as an atom's unless the density has a maximum there.", "The remaining notes are on the crystal's structure and ground state.", "r²SCAN can give a metal moments that are too large, or that the real one lacks, and can choose the wrong order."], "values": {"mean_charges_e": {"V": 1.15, "Ni": -0.23, "Al": 2.11}, "charges_of_unlike_sites_e": {"Ni1": 0.06, "Ni2": -0.02, "Ni3": -0.02, "Ni4": -0.53, "Ni5": -0.28}, "mean_basin_volumes_Å3": {"V": 9.1, "Ni": 11.3, "Al": 4.7}}, "structure": {"cell": {"a": 4.953, "c": 6.997}, "sites": [["V", "1a", 0, 0, 0], ["Ni", "1b", 0, 0, 0.5], ["Ni", "1d", 0.5, 0.5, 0.5], ["Ni", "2e", 0, 0.5, 0.5], ["Ni", "2f", 0, 0.5, 0], ["Ni", "8r", 0.2489, 0.2489, 0.2523], ["Al", "1c", 0.5, 0.5, 0]], "relaxed_in": "r²SCAN", "starting_structure": "a calculated one from the Alexandria database"}, "ground_state": {"method": "r²SCAN", "program": "our DFT code", "energy_above_hull_meV_per_atom": 34, "magnetic_order": "ferrimagnetic"}, "run_times": {"this_property": ["Our DFT code, r²SCAN single point with Bader charges (16 atoms, 1,200 k-points, spin-polarised): 2.3 min on 16 vCPUs (Intel Xeon)."]}}